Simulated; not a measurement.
{"formula": "RuP2", "space_group": "Pnnm", "property": "surface energy and band edges", "of": {"face": "(0 1 0)", "termination": "P, with Ru at 0.75 Å beneath it as cut"}, "method": {"name": "r²SCAN on a slab, with HSE06 for the band edges that are marked so", "program": "dft", "known_error": "In our tests on ten faces, ionisation energies were on average 0.4 eV off in HSE06 and 0.8 in r²SCAN, and up to 1.1 and 1.7 too low (MgO), and seven faces' affinities 0.3 and 0.4 eV off on average, and up to 0.9 and 1.2; the surface energy is untested."}, "notes": ["The band edges are the crystal's own, and leave out the face's states in the gap.", "The cut breaks 13.5 Ru–P (2.36 Å) bonds per nm², for the two new faces together.", "The slab is bare and stoichiometric. A learned potential (PET-OMat) chose its cut and starting positions, from which r²SCAN relaxed it, with its middle held. A reconstruction may have been missed."], "values": {"surface_energy_J_per_m2": 1.72, "ionisation_energy_eV": 5.86, "electron_affinity_eV": 5.25, "ionisation_energy_hse06_eV": 6.15, "electron_affinity_hse06_eV": 5.09, "gap_at_face_eV": 0.24, "filled_surface_states_above_valence_top_eV": 0.38, "tensile_surface_stress_averaged_over_directions_N_per_m": 1.2, "outer_atoms_move_out_from_slab_middle_A": {"P": 0.02}}, "structure": {"cell": {"a": 5.116, "b": 5.902, "c": 2.896}, "sites": [["Ru", "2a", 0, 0, 0], ["P", "4g", 0.1628, 0.3736, 0]], "relaxed_in": "r²SCAN", "starting_structure": "a measured one from the Crystallography Open Database", "slab": {"atoms": 24, "thickness_A": 23.6, "surface_cell": {"a": 2.9, "b": 5.12, "gamma": 90.0}}}, "ground_state": {"method": "r²SCAN", "program": "dft", "energy_above_hull_meV_per_atom": 0, "magnetic_order": "none"}, "notes_on_the_results": {"notes": ["The band edges in HSE06 rest on its gap for the crystal, of 1.06 eV. In our tests on eight semiconductors of Ru or Ir, HSE06's gaps were 0.3 eV wider than measured on average, and r²SCAN's were the nearer in six.", "The remaining notes are on the crystal's structure and ground state.", "At its size, the gap in r²SCAN is typically 20 to 40% too narrow, by our tests, and can be under half the real one."]}, "run_times": {"this_property": ["The learned potential PET-OMat, first guess at the structure, which DFT may not use (6 atoms): 17 s on 4 vCPUs (AMD EPYC).", "The learned potential PET-OMat, screening and relaxations of candidate slabs, 3 runs (at most 128 atoms): from 28 s (1 face) to 3.5 min (14 faces) on 16 vCPUs, summing to 4.5 min.", "r²SCAN relaxation in a fixed cell, 8 runs (cell with vacuum): from 14 s (24 atoms, 24 k-points, 6 steps) to 35 s (42 atoms, 49 k-points, 4 steps) on 16 vCPUs (AMD EPYC), summing to 3.0 min.", "r²SCAN single point, 5 runs: from 13 s (6 atoms, 2,600 k-points) to 50 s (42 atoms, 100 k-points, cell with vacuum) on 16 vCPUs (AMD EPYC), summing to 2.8 min.", "r²SCAN single point, 7 runs: from 10 s (6 atoms, 360 k-points) to 68 s (24 atoms, 60 k-points, cell with vacuum) on 4 vCPUs (AMD EPYC), summing to 3.4 min.", "HSE06 single point with band energies (6 atoms, 250 k-points, bands at 5 k-points): 17 s on 16 vCPUs (AMD EPYC).", "r²SCAN single point with band energies (6 atoms, 250 k-points, bands at 1 k-point): 8 s on 4 vCPUs (AMD EPYC).", "r²SCAN single point with band energies (24 atoms, 60 k-points, bands at 43 k-points, cell with vacuum): 41 s on 16 vCPUs (AMD EPYC).", "HSE06 single point, 3 runs (cell with vacuum): from 2.2 min (18 atoms, 24 k-points) to 19 min (30 atoms, 16 k-points) on 16 vCPUs (AMD EPYC), summing to 25 min.", "Together these used 9.8 vCPU-hours.", "These runs were for 3 cuts of its faces together."]}}